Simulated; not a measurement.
{"formula": "Ba4CuAu", "space_group": "P2_1/c", "property": "plasma frequency and Fermi velocity", "method": {"name": "r²SCAN", "program": "The DFT code and BoltzTraP2 26.3.1", "known_error": "In our tests on 28 metals, its plasma frequencies missed the measured ones by 13% in the median and were mostly too high, most of all in the magnets Fe and FeSn, at 1.7 and 2.6 times the measured."}, "notes": ["BoltzTraP2 interpolated the bands from 2038 irreducible k-points. The sums over the Fermi surface are at 300 K, without spin–orbit coupling. The plasma frequency is Drude's, unscreened. All electrons are taken to have one mean free path λ, which isn't calculated. Correlations that make electrons heavier are left out."], "structure": {"cell": {"a": 9.216, "b": 7.71, "c": 9.219, "beta": 116.99}, "sites": [["Ba", "4e", 0.1547, 0.2158, 0.3418], ["Ba", "4e", 0.3419, 0.7126, 0.6544], ["Cu", "2a", 0, 0, 0], ["Au", "2d", 0.5, 0, 0.5]], "relaxed_in": "r²SCAN", "starting_structure": "a calculated one from the Alexandria database"}, "values": {"plasma_frequency_eV": 2.24, "rms_fermi_velocity_1e5_m_per_s": 3.18, "resistivity_times_mean_free_path_1e-16_ohm_m2": 34.1, "lowest_plasma_frequency_eV": 1.77, "highest_plasma_frequency_eV": 2.6, "resistivity_times_mean_free_path_along_best_axis_1e-16_ohm_m2": 26.8, "resistivity_times_mean_free_path_along_worst_axis_1e-16_ohm_m2": 49.2}, "ground_state": {"method": "r²SCAN", "program": "dft", "energy_above_hull_meV_per_atom": 52, "magnetic_order": "none"}, "notes_on_the_results": {"notes": ["The plasma frequency is 2.60 eV along [10−1], 2.25 along b and 1.77 along [101], with a root mean square of 2.24. On their own k-mesh, these sums have 0.92 states per eV and atom at the Fermi level.", "The resistivity times λ is 26.8 × 10⁻¹⁶ Ω m² along [10−1], 32.9 along b and 49.2 along [101], with a harmonic mean of 34.1."]}, "run_times": {"this_property": ["r²SCAN single point with band energies, 10 runs (12 atoms, 100 k-points): from 21 s (bands at 40 k-points) to 71 s (bands at 1,019 k-points) on 16 vCPUs (AMD EPYC), summing to 7.7 min.", "BoltzTraP2, band interpolation and Boltzmann transport, 5 runs (12 atoms, 9 bands): from 2 s (112 irreducible k-points) to 22 s (2,038 irreducible k-points) on 4 vCPUs (AMD EPYC), summing to 35 s.", "Together these used 2.1 vCPU-hours."]}}